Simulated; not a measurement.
{"formula": "SrMn4O8", "space_group": "C2/m", "property": "phonon spectrum", "method": {"name": "harmonic phonons by finite displacements in r²SCAN+U", "program": "The DFT code for the forces and phonopy 4.13 for the interpolation, with our own scripts for the force constants and sums", "known_error": "In our tests of r²SCAN on magnetic insulators, mostly with a U, the highest optical frequency at Γ, without any longitudinal shift, was typically 1% from the measured one and at worst 35% (17 crystals), and the entropy, which lacks the spins' part, up to 22% too low (4)."}, "notes": ["The force constants are from frozen waves at 6 distinct wavevectors, on a superlattice that is at least 11 Å across.", "The LO–TO splitting is from Born charges and ε∞ found by perturbation theory with PBEsol+U, on the crystal as relaxed in PBEsol+U, with a U of 3.9 eV on Mn, so the longitudinal modes and the highest frequency are less sure than the rest.", "The optical frequencies at Γ are without the shift of the longitudinal modes.", "The sums over the modes are given whether or not the crystal survives to each temperature, and leave out anharmonicity, thermal expansion and the spins' part.", "An instability between the calculated wavevectors could be missed, as could a weak one to a uniform strain.", "The Debye temperature is that of a Debye spectrum with the same mean frequency, and can lie far from the usual one, which rests on the sound waves.", "Wavevectors q are in the reciprocal axes of the conventional cell.", "The remaining notes are on the crystal's structure and ground state.", "In our tests on oxides, the gap in r²SCAN with a U missed measured ones by 0.5 eV on average, and was about as often too wide as too narrow.", "r²SCAN+U can choose the wrong magnetic order, or give one to a crystal that really has none."], "caution": "Some of these results are doubtful; see the notes after them.", "structure": {"cell": {"a": 10.613, "b": 5.684, "c": 7.637, "beta": 128.12}, "sites": [["Sr", "2a", 0, 0, 0], ["Mn", "4h", 0, 0.2515, 0.5], ["Mn", "4i", 0.2589, 0, 0.5158], ["O", "4i", 0.0269, 0, 0.3559], ["O", "4i", 0.4806, 0, 0.6529], ["O", "8j", 0.2309, 0.2414, 0.3192]], "relaxed_in": "r²SCAN+U (U = 1.7 eV on Mn)", "starting_structure": "a calculated one from the Alexandria database"}, "values": {"has_imaginary_modes": false, "highest_frequency_cm-1": 682, "optical_frequencies_at_gamma_cm-1": [88, 92, 146, 160, 219, 225, 250, 255, 274, 280, 326, 329, 359, 393, 408, 415, 419, 427, 438, 442, 458, 469, 483, 484, 518, 520, 529, 554, 569, 585, 587, 596, 601, 611, 625, 626], "highest_longitudinal_frequency_at_gamma_cm-1": 675, "frequencies_at_zone_boundary_cm-1": {"q = (0, 0, 1/2)": [44, 44, 75, 87, 105, 145, 190, 201, 225, 255, 264, 275, 281, 323, 329, 356, 392, 415, 415, 419, 427, 442, 443, 459, 476, 480, 482, 521, 522, 529, 553, 566, 581, 586, 601, 603, 610, 621, 672], "q = (1, 0, 0)": [46, 77, 133, 147, 151, 156, 164, 170, 205, 225, 255, 256, 298, 340, 341, 364, 385, 412, 418, 421, 443, 445, 449, 470, 475, 480, 497, 516, 527, 541, 553, 560, 570, 579, 595, 607, 625, 653, 664], "q = (1/2, 1/2, 0)": [60, 78, 118, 120, 155, 157, 182, 195, 219, 246, 247, 278, 280, 335, 339, 341, 342, 391, 400, 437, 450, 479, 480, 484, 494, 495, 509, 524, 528, 541, 541, 566, 576, 578, 590, 613, 615, 658, 675], "q = (1, 0, 1/2)": [68, 70, 100, 108, 146, 151, 169, 207, 214, 226, 243, 255, 298, 339, 349, 366, 384, 412, 419, 421, 442, 445, 450, 465, 467, 480, 503, 517, 528, 535, 553, 553, 575, 585, 603, 605, 621, 656, 667], "q = (1/2, 1/2, 1/2)": [75, 83, 111, 129, 154, 160, 173, 195, 215, 246, 248, 278, 281, 334, 338, 340, 347, 393, 396, 435, 451, 478, 481, 484, 493, 495, 510, 523, 530, 548, 551, 563, 573, 574, 594, 610, 620, 654, 664]}, "dispersion_cm-1": {"(ζ, 0, 0)": {"ζ = 0": [0, 0, 0, 88, 92, 146, 160, 225, 228, 250, 255, 274, 297, 326, 329, 359, 393, 415, 418, 419, 427, 442, 456, 469, 472, 483, 484, 520, 529, 554, 569, 575, 585, 591, 601, 609, 611, 625, 635], "ζ = 1/2*": [53, 69, 93, 95, 127, 151, 155, 201, 206, 247, 256, 276, 287, 333, 336, 362, 386, 412, 416, 425, 433, 445, 453, 468, 480, 483, 490, 522, 523, 551, 553, 570, 577, 588, 600, 605, 614, 638, 655], "ζ = 1": [46, 77, 133, 147, 151, 156, 164, 170, 205, 225, 255, 256, 298, 340, 341, 364, 385, 412, 418, 421, 443, 445, 449, 470, 475, 480, 497, 516, 527, 541, 553, 560, 570, 579, 595, 607, 625, 653, 664]}, "(0, ζ, 0)": {"ζ = 0": [0, 0, 0, 89, 92, 146, 160, 219, 228, 250, 255, 274, 280, 326, 329, 359, 393, 408, 419, 427, 438, 442, 450, 458, 483, 484, 501, 518, 520, 554, 569, 585, 587, 596, 600, 611, 625, 626, 670], "ζ = 1/2*": [67, 82, 87, 140, 151, 172, 188, 199, 203, 222, 258, 273, 309, 314, 334, 342, 355, 395, 395, 437, 449, 478, 479, 487, 494, 496, 508, 524, 524, 535, 547, 565, 572, 577, 597, 612, 633, 637, 681], "ζ = 1": [46, 77, 133, 147, 151, 156, 164, 170, 205, 225, 255, 256, 298, 340, 341, 364, 385, 412, 418, 421, 443, 445, 449, 470, 475, 480, 497, 516, 527, 541, 553, 560, 570, 579, 595, 607, 625, 653, 664]}, "(0, 0, ζ)": {"ζ = 0": [0, 0, 0, 88, 92, 146, 163, 225, 250, 255, 266, 274, 281, 326, 329, 359, 393, 412, 415, 419, 427, 438, 442, 458, 469, 483, 484, 518, 520, 529, 554, 569, 585, 587, 599, 601, 611, 625, 665], "ζ = 1/4*": [29, 30, 72, 82, 90, 146, 168, 225, 235, 255, 264, 274, 281, 326, 328, 358, 392, 414, 415, 419, 427, 440, 442, 458, 472, 482, 483, 520, 521, 529, 554, 567, 583, 587, 600, 601, 611, 623, 669], "ζ = 1/2": [44, 44, 75, 87, 105, 145, 190, 201, 225, 255, 264, 275, 281, 323, 329, 356, 392, 415, 415, 419, 427, 442, 443, 459, 476, 480, 482, 521, 522, 529, 553, 566, 581, 586, 601, 603, 610, 621, 672]}}, "density_of_states": {"bin_width_cm-1": 40, "percent_of_modes": [0, 5, 4, 6, 5, 6, 6, 2, 7, 4, 7, 9, 9, 8, 10, 7, 4, 0]}, "mean_frequency_cm-1": 390, "mean_frequency_by_element_cm-1": {"Sr": 118, "Mn": 311, "O": 464}, "debye_temperature_of_the_mean_frequency_K": 749, "widest_gap_cm-1": 0, "zero_point_energy_meV_per_atom": 72.6, "vibrational_free_energy_meV_per_atom": {"50 K": 72, "100 K": 71, "200 K": 64, "298 K": 50, "600 K": -27, "1000 K": -185}, "vibrational_entropy_J_per_K_mol_atoms": {"50 K": 1.1, "100 K": 3.8, "200 K": 10.4, "298 K": 16.8, "600 K": 31.5, "1000 K": 43.6}, "isochoric_heat_capacity_J_per_K_mol_atoms": {"50 K": 2.2, "100 K": 6.0, "200 K": 13.7, "298 K": 18.3, "600 K": 22.9, "1000 K": 24.2}, "isochoric_specific_heat_at_298_K_J_per_g_K": 0.545, "mean_on_site_force_constant_N_per_m": {"Sr": 96, "Mn": 401, "O": 220}, "rms_displacement_along_one_axis_at_298_K_Å": null, "rms_displacement_along_one_axis_at_0_K_Å": null, "rms_displacement_by_axis_at_298_K_Å": null}, "ground_state": {"method": "r²SCAN+U", "program": "dft", "energy_above_hull_meV_per_atom": 28, "magnetic_order": "ferromagnetic", "kind_of_order_is_decided_in_this_method": false}, "notes_on_the_results": {"notes": ["No mode is imaginary at the wavevectors that were calculated. Between them the interpolation dips to 5i cm⁻¹ in a few modes, which is probably its own error.", "The zone's boundary is listed only where a wave doubles the cell. The softest mode there has 65% of its kinetic energy on Mn and 35% on O, and moves the atoms mostly along b.", "The spectrum has no gap wider than 6 cm⁻¹.", "The displacements are unsettled and may be far off, and the sums at 50 to 200 K are less sure than the rest, since they rest on the longest waves, which the interpolation makes too soft.", "The forces are those of its calculated ferromagnetic order at 0 K.", "The dispersion's lines are in the reciprocal axes of the conventional cell, and run from Γ up to the wave that doubles the primitive cell. A point with * is interpolated, which is least sure for the lowest branches, and can make a real mode imaginary. At ζ = 0 the longitudinal modes have their shift for that direction. Here the interpolation may well make the lowest modes too soft.", "The remaining notes are on the crystal's structure and ground state.", "The magnetic order is undecided, since the lowest states are too close to rank with confidence.", "The gap depends on the order: in r²SCAN+U and on the same k-points, another state, with opposed spins and no net moment, has a gap that is 0.09 eV wider."]}, "run_times": {"this_property": ["r²SCAN+U single point, 106 runs (spin-polarised): from 14 s (13 atoms, 128 k-points) to 58 s (26 atoms, 64 k-points) on 16 vCPUs (AMD EPYC), summing to 67 min.", "PBEsol+U single point, 4 runs (13 atoms, spin-polarised): from 8 s (36 k-points, light settings) to 13 s (48 k-points) on 4 vCPUs (AMD EPYC), summing to 43 s.", "PBEsol+U single point (13 atoms, 245 k-points, spin-polarised): 11 s on 16 vCPUs (AMD EPYC).", "PBEsol+U search for the lowest filling of the orbitals, 2 runs (13 atoms, 16 k-points, spin-polarised, light settings): 5 to 7 s each on 4 vCPUs (AMD EPYC).", "PBEsol+U relaxation (13 atoms, 100 k-points, spin-polarised, 6 steps): 14 s on 16 vCPUs (AMD EPYC).", "PBEsol+U single point with band energies, 3 runs (13 atoms, 245 k-points, spin-polarised): from 15 s (bands at 34 k-points) to 28 s (bands at 221 k-points) on 16 vCPUs (AMD EPYC), summing to 63 s.", "PBEsol+U DFPT permittivity and Born charges with their ground state (13 atoms, 135 k-points, further k-points of its own for the field's response, spin-polarised): 45 s on 16 vCPUs (AMD EPYC).", "phonopy, phonon spectrum and thermal properties from given force constants (13 atoms): 7 s on 4 vCPUs (AMD EPYC).", "phonopy, phonon density of states from given force constants (13 atoms): 4 s on 4 vCPUs (AMD EPYC).", "phonopy, phonon dispersion from given force constants (13 atoms): 3 s on 4 vCPUs (AMD EPYC).", "Together these used 18 vCPU-hours."]}}